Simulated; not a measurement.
{"formula": "MgZn4S5", "space_group": "P3m1", "property": "large polarons", "method": {"name": "r²SCAN, by Fröhlich's model and Feynman's solution of it, from the band masses, the Born charges and the vibrations at Γ", "program": "dft", "known_error": "In our tests on six simple semiconductors and halides, the electrons' coupling lay within 20% of the value that follows from measurements in five (listed by Devreese, arXiv:cond-mat/0004497) and was half of it in CuCl (whose measured phonon we took from memory), and holes, edges of d or f bands and compounds of Pb, Bi or Po weren't tested."}, "notes": ["Masses are in electron masses, at the polar phonons' energy from each band edge, and α is the Fröhlich coupling. The model leaves out short-range forces, which can trap a carrier whatever its α.", "The remaining notes are on the crystal's structure and ground state.", "The gap in r²SCAN is typically 20 to 30% too narrow, by our tests."], "caution": "Some of these results are doubtful; see the notes after them.", "values": {"electron_frohlich_coupling": 0.611, "electron_polaron_binding_meV": 27, "electron_polaron_mass_m_e": 0.24, "hole_frohlich_coupling": null, "hole_polaron_binding_meV": null, "hole_polaron_mass_m_e": null, "mean_longitudinal_polar_phonon_meV": 44}, "structure": {"cell": {"a": 3.844, "c": 31.549}, "sites": [["Mg", "1a", 0, 0, 0], ["Mg", "1a", 0, 0, 0.2048], ["Zn", "1a", 0, 0, 0.4055], ["Zn", "1a", 0, 0, 0.6023], ["Zn", "1a", 0, 0, 0.7991], ["Zn", "1b", "1/3", "2/3", 0.1022], ["Zn", "1b", "1/3", "2/3", 0.3071], ["Zn", "1b", "1/3", "2/3", 0.5039], ["Zn", "1b", "1/3", "2/3", 0.7007], ["Zn", "1b", "1/3", "2/3", 0.8974], ["S", "1a", 0, 0, 0.1269], ["S", "1a", 0, 0, 0.3313], ["S", "1a", 0, 0, 0.5281], ["S", "1a", 0, 0, 0.725], ["S", "1a", 0, 0, 0.9221], ["S", "1b", "1/3", "2/3", 0.0283], ["S", "1b", "1/3", "2/3", 0.2331], ["S", "1b", "1/3", "2/3", 0.4297], ["S", "1b", "1/3", "2/3", 0.6266], ["S", "1b", "1/3", "2/3", 0.8233]], "relaxed_in": "r²SCAN", "starting_structure": "a calculated one from the Alexandria database"}, "ground_state": {"method": "r²SCAN", "program": "dft", "energy_above_hull_meV_per_atom": 18, "magnetic_order": "none"}, "notes_on_the_results": {"notes": ["ε∞ is 5.03 and ε₀ is 8.06, and 1/ε∞ − 1/ε₀, as a mean over directions, is 0.0747. The longitudinal polar modes that screen most lie between 39 and 51 meV.", "Electrons, at Γ: the conductivity mass is 0.21, and α uses ⟨√m⟩² = 0.21. Summed over the polar modes, α is 0.61, and with a mean phonon of 44 meV the length √(ħ/2mω) is 20.3 Å. The polaron is bound by 26.9 meV, and its mass is 0.24.", "Holes, at Γ: the conductivity mass is 2.0, and α uses ⟨√m⟩² = 1.6, over 2 bands. Summed over the polar modes, α is 1.69, and with a mean phonon of 44 meV the length √(ħ/2mω) is 7.3 Å. The polaron is bound by 76.1 meV, and its mass is 3.2. With the band's anisotropy, the coupling is taken to add to the polaron's mass as α = 2.38 would in a round band. The bands' mixing, which is left out, would make the polaron heavier. By direction and band, the masses run from about 0.23 to 140 or more, so one mass stands for them only roughly. None of these numbers for the holes counts as a value, since in some directions their band turns back short of the energy at which its mass is fitted, which can make the conductivity mass several times too light."]}, "run_times": {"this_property": ["r²SCAN DFPT Γ-point phonons, permittivity and Born charges with their ground state (20 atoms, 49 k-points, further k-points of its own for the field's response): 2.1 min on 16 vCPUs (AMD EPYC).", "r²SCAN single point with band energies (20 atoms, 36 k-points, bands at 56 k-points): 26 s on 16 vCPUs (AMD EPYC).", "Together these used 41 vCPU-minutes."]}}